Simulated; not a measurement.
{"series": "On β-PbF₂(111), one Pb atom takes one hfac after another", "what_changes": "their number", "about": "These values are gathered from the members' own records, and the series may have further members that aren't given here. A pair of members is compared in the methods that have both. The methods disagree on it if two put it in opposite orders, each by more than any stated margin, and it's otherwise too close to tell if one is within that margin. Signs are counted likewise. A percentage is null where the mean size is within the margin. Agreement between methods doesn't show that they're right.", "quantities": [{"quantity": "the energy of the whole removal from this site, in eV", "methods_and_checks": ["A model of a step in thermal atomic layer etching. Materials and reagents are varied systematically, so this pair needn't be a known or workable etch. Each value is the energy of its equation's right side less the left, so a large positive one is a very unfavourable step. What isn't in square brackets is a gas. Each gas is the one written molecule, though some would condense or form dimers, as those of Al and Ga do strongly. Plane-wave PAW DFT, with no zero-point terms. Learned potentials proposed the structures, r²SCAN+rVV10 converged them, and any other method is a single point on those. RPBE has no dispersion term, so can put a state that dispersion binds, as it does a large adsorbed molecule, far too high. This sort missed our check against the temperatures at which chlorosilanes and TiCl₄ begin to etch fluoride powders, which tests only an order. Over 17 cases, the energy of an atom's whole removal from one flat face in r²SCAN+rVV10 put 28 of 38 like pairs (74%) in the measured order, where the mark was 75% and chance gives 50%. Those cases rest on seven slabs, and no other ligand or sort of surface was tested. With two or more ligands on the atom, one search alone can miss a far lower form. "], "members": [{"member": "1", "note": "[surface] + Hhfac → [vacancy] + PbF(hfac) + HF. With a first anionic ligand this site rebuilds locally, which in three cases gained only 0.1 to 0.2 eV in r²SCAN+rVV10. The other methods probably differ mostly over that, and not over the exchange. The vacancy rebuilds likewise. The whole face can rebuild to a lower form. Its own record lists a doubt.", "r²SCAN+rVV10": 2.32, "HSE06-D3(BJ)": 2.7, "rev-vdW-DF2": 2.9, "RPBE": 2.69, "ωB97M-V": 2.37}, {"member": "2", "note": "[surface] + 2 Hhfac → [vacancy] + Pb(hfac)₂ + 2 HF. With a first anionic ligand this site rebuilds locally, which in three cases gained only 0.1 to 0.2 eV in r²SCAN+rVV10. The other methods probably differ mostly over that, and not over the exchange. The vacancy rebuilds likewise. The whole face can rebuild to a lower form. Its own record lists a doubt.", "r²SCAN+rVV10": 2.01, "HSE06-D3(BJ)": 2.45, "rev-vdW-DF2": 2.68, "RPBE": 2.87, "ωB97M-V": 2.01}], "agreement": {"margin": 0.03, "all methods but RPBE": {"on_each_member's_sign": {"agree": 2, "disagree": 0}, "on_each_pair's_order": {"agree": 1, "disagree": 0}}, "all methods": {"on_each_member's_sign": {"agree": 2, "disagree": 0}, "on_each_pair's_order": {"agree": 0, "disagree": 1}}, "HSE06-D3(BJ) against r²SCAN+rVV10": {"on_each_member's_sign": {"agree": 2, "disagree": 0}, "on_each_pair's_order": {"agree": 1, "disagree": 0}, "mean_difference": 0.41, "mean_absolute_difference_as_percent_of_the_mean_size": 18.9, "mean_absolute_difference_in_changes_between_members_as_percent_of_their_mean_size": 19.4}, "rev-vdW-DF2 against r²SCAN+rVV10": {"on_each_member's_sign": {"agree": 2, "disagree": 0}, "on_each_pair's_order": {"agree": 1, "disagree": 0}, "mean_difference": 0.625, "mean_absolute_difference_as_percent_of_the_mean_size": 28.9, "mean_absolute_difference_in_changes_between_members_as_percent_of_their_mean_size": 29.0}, "ωB97M-V against r²SCAN+rVV10": {"on_each_member's_sign": {"agree": 2, "disagree": 0}, "on_each_pair's_order": {"agree": 1, "disagree": 0}, "mean_difference": 0.025, "mean_absolute_difference_as_percent_of_the_mean_size": 1.2, "mean_absolute_difference_in_changes_between_members_as_percent_of_their_mean_size": 16.1}, "RPBE against r²SCAN+rVV10": {"on_each_member's_sign": {"agree": 2, "disagree": 0}, "on_each_pair's_order": {"agree": 0, "disagree": 1}, "mean_difference": 0.615, "mean_absolute_difference_as_percent_of_the_mean_size": 28.4, "mean_absolute_difference_in_changes_between_members_as_percent_of_their_mean_size": 158.1}}}, {"quantity": "the energy of the whole removal from the bulk crystal, in eV", "methods_and_checks": ["A model of a step in thermal atomic layer etching. Materials and reagents are varied systematically, so this pair needn't be a known or workable etch. Each value is the energy of its equation's right side less the left, so a large positive one is a very unfavourable step. What isn't in square brackets is a gas. Each gas is the one written molecule, though some would condense or form dimers, as those of Al and Ga do strongly. Plane-wave PAW DFT, with no zero-point terms. Learned potentials proposed the structures, r²SCAN+rVV10 converged them, and any other method is a single point on those. RPBE has no dispersion term, so can put a state that dispersion binds, as it does a large adsorbed molecule, far too high. This sort missed our check against the temperatures at which chlorosilanes and TiCl₄ begin to etch fluoride powders, which tests only an order. Over 17 cases, the energy of an atom's whole removal from one flat face in r²SCAN+rVV10 put 28 of 38 like pairs (74%) in the measured order, where the mark was 75% and chance gives 50%. Those cases rest on seven slabs, and no other ligand or sort of surface was tested. With two or more ligands on the atom, one search alone can miss a far lower form. "], "members": [{"member": "1", "note": "[Pb's share of the crystal] + Hhfac → PbF(hfac) + HF. Its own record lists a doubt.", "r²SCAN+rVV10": 2.06, "HSE06-D3(BJ)": 1.96, "rev-vdW-DF2": 1.88, "RPBE": 1.16, "ωB97M-V": 2.0}, {"member": "2", "note": "[Pb's share of the crystal] + 2 Hhfac → Pb(hfac)₂ + 2 HF. Its own record lists a doubt.", "r²SCAN+rVV10": 1.75, "HSE06-D3(BJ)": 1.71, "rev-vdW-DF2": 1.66, "RPBE": 1.34, "ωB97M-V": 1.64}], "agreement": {"margin": 0.03, "all methods but RPBE": {"on_each_member's_sign": {"agree": 2, "disagree": 0}, "on_each_pair's_order": {"agree": 1, "disagree": 0}}, "all methods": {"on_each_member's_sign": {"agree": 2, "disagree": 0}, "on_each_pair's_order": {"agree": 0, "disagree": 1}}, "HSE06-D3(BJ) against r²SCAN+rVV10": {"on_each_member's_sign": {"agree": 2, "disagree": 0}, "on_each_pair's_order": {"agree": 1, "disagree": 0}, "mean_difference": -0.07, "mean_absolute_difference_as_percent_of_the_mean_size": 3.7, "mean_absolute_difference_in_changes_between_members_as_percent_of_their_mean_size": 19.4}, "rev-vdW-DF2 against r²SCAN+rVV10": {"on_each_member's_sign": {"agree": 2, "disagree": 0}, "on_each_pair's_order": {"agree": 1, "disagree": 0}, "mean_difference": -0.135, "mean_absolute_difference_as_percent_of_the_mean_size": 7.1, "mean_absolute_difference_in_changes_between_members_as_percent_of_their_mean_size": 29.0}, "ωB97M-V against r²SCAN+rVV10": {"on_each_member's_sign": {"agree": 2, "disagree": 0}, "on_each_pair's_order": {"agree": 1, "disagree": 0}, "mean_difference": -0.085, "mean_absolute_difference_as_percent_of_the_mean_size": 4.5, "mean_absolute_difference_in_changes_between_members_as_percent_of_their_mean_size": 16.1}, "RPBE against r²SCAN+rVV10": {"on_each_member's_sign": {"agree": 2, "disagree": 0}, "on_each_pair's_order": {"agree": 0, "disagree": 1}, "mean_difference": -0.655, "mean_absolute_difference_as_percent_of_the_mean_size": 34.4, "mean_absolute_difference_in_changes_between_members_as_percent_of_their_mean_size": 158.1}}}]}